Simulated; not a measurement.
{"formula": "Sc4Cu2Ga5", "space_group": "P2/m", "property": "electric field gradients and quadrupole couplings", "method": {"name": "r²SCAN", "program": "dft", "known_error": "In our tests on 74 crystals, 83 quadrupole couplings of various elements lay typically 10% from the measured ones, and within 25% four times in five, though small ones can be far off."}, "notes": ["The gradients are for atoms at rest. Vzz is the tensor's principal value of largest size. A coupling is the size of eQVzz/h, for the isotope's tabulated quadrupole moment Q (Stone, IAEA, INDC(NDS)-0833, 2021). A site's number counts its element's sites in the structure's order."], "values": {"sites": {"Sc1": {"Vzz_1e21_V_per_m2": 1.38, "asymmetry": 0.07, "isotope": "45Sc", "quadrupole_coupling_size_MHz": 7.33, "highest_NQR_line_MHz": 1.57}, "Sc2": {"Vzz_1e21_V_per_m2": 0.82, "asymmetry": 0.12, "isotope": "45Sc", "quadrupole_coupling_size_MHz": 4.36, "highest_NQR_line_MHz": 0.932}, "Cu": {"Vzz_1e21_V_per_m2": 5.38, "asymmetry": 0.63, "Vzz_axis": "along b", "isotope": "63Cu", "quadrupole_coupling_size_MHz": 28.6, "highest_NQR_line_MHz": 15.2}, "Ga1": {"Vzz_1e21_V_per_m2": -8.89, "asymmetry": 0.05, "isotope": "69Ga", "quadrupole_coupling_size_MHz": 36.8, "highest_NQR_line_MHz": 18.4}, "Ga2": {"Vzz_1e21_V_per_m2": -5.95, "asymmetry": 0.51, "isotope": "69Ga", "quadrupole_coupling_size_MHz": 24.6, "highest_NQR_line_MHz": 12.8}, "Ga3": {"Vzz_1e21_V_per_m2": -5.69, "asymmetry": 0.65, "isotope": "69Ga", "quadrupole_coupling_size_MHz": 23.5, "highest_NQR_line_MHz": 12.6}}}, "structure": {"cell": {"a": 6.783, "b": 3.222, "c": 8.818, "beta": 94.43}, "sites": [["Sc", "2m", 0.2388, 0, 0.5594], ["Sc", "2m", 0.3277, 0, 0.1211], ["Cu", "2n", 0.4367, 0.5, 0.3659], ["Ga", "1b", 0, 0.5, 0], ["Ga", "2n", 0.062, 0.5, 0.3033], ["Ga", "2n", 0.3157, 0.5, 0.8374]], "relaxed_in": "r²SCAN", "starting_structure": "a calculated one from the Alexandria database"}, "ground_state": {"method": "r²SCAN", "program": "dft", "energy_above_hull_meV_per_atom": 121, "magnetic_order": "none"}, "notes_on_the_results": {"notes": ["By Löwdin's projections, Cu's d orbitals hold 9.67 electrons, and dxy + dx²−y² − (dxz + dyz)/2 − dz² is −0.03, with z along the axis of Vzz. These counts move charge from anions to cations, so they compare only between sites with like neighbours, and to about 0.03 electron. A positive imbalance makes Vzz more positive, but uneven p orbitals, which aren't counted, often outweigh it.", "At Sc1, Sc2, Ga1, Ga2 and Ga3, a coarser mesh of k-points may change the gradient by up to a quarter, or by 0.04 × 10²¹ V/m² where it is small."]}, "run_times": {"this_property": ["r²SCAN single point with electric field gradients, 2 runs (11 atoms): 18 s (480 k-points) and 30 s (980 k-points) on 16 vCPUs (Intel Xeon).", "r²SCAN single point (11 atoms, 480 k-points): 32 s on 16 vCPUs (Intel Xeon).", "Together these used 21 vCPU-minutes."]}}